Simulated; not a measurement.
{"what": "the C 1s XPS line at a defect", "defect": "interstitial H", "place": "1.5 Å into the amorphous SiO₂ from interface 1, the Si face, (0001), of 4H-SiC under nitrided SiO₂", "stack": "nitrided SiO₂ on the polar faces of 4H-SiC", "series": ["XPS lines: interstitial H in a stack of nitrided SiO₂ on the polar faces of 4H-SiC, by its depth at interface 1, the Si face, (0001), of 4H-SiC under nitrided SiO₂"], "model": "The clean cell has 283 atoms and is 11.1 × 11.1 Å in the plane. It repeats 15 Å of 4H-SiC and 12 Å of amorphous SiO₂, with no vacuum. In the plane the 4H-SiC has r²SCAN's lattice constant (a = 3.078 Å). The film is one small, fully bonded network of about 2.3 g/cm³, which stands in for the glass. It has five N atoms near interface 1, but its band edges and permittivity are taken as the pure oxide's. Interface 1 has six Si–O and five Si–N bonds to the film, with one C adatom on three Si. Interface 2 has three C–Si and three C–O bonds to the film, with eight threefold N atoms in place of C. The cell is one of 48 networks that were annealed by switching bonds under a model of springs, with three H atoms on chosen sorts of site. The learned potential PET-MAD relaxed the lowest, and r²SCAN chose among eight for a low energy, a clean gap, a small field in the channel and a usual density. The cell was aged until 47 anneals and pushes with PET-MAD proposed nothing that r²SCAN put 0.01 eV lower. r²SCAN then relaxed its atoms and its period. A real interface has many local structures, and this is only one.", "method": "XPS binding energies by ΔSCF in VASP 6.6.1, with plane waves to 420 eV and PAW potentials, in the screened hybrid HSE06, the meta-GGA r²SCAN and the GGA PBEsol, each self-consistent. A binding energy is the total energy with one core electron taken from one atom, less the ground state's, with the atoms held. The valence electrons relax about the hole. The hole is spherical and has no spin, and the other core electrons are frozen, so there are no multiplets, spin–orbit splittings, satellites or widths. The structures were relaxed beforehand in our DFT code's HSE06. The runs have the one k-point (¼, ¼, ¼). The electron leaves the cell, and the hole's periodic images are removed by this study's own solution of Komsa and Pasquarello's model, with the layers' calculated optical permittivities. That leaves a lone hole at its nearest interface, with the thick layer on each side going on for ever, and with any layer of under 8.5 Å between them as it is. No layer has free carriers. The defect has the lowest form that a search found near its site, from starts that were built by rule or proposed by learned potentials. It's named as it was built, and its bonds show what it became. Only a few of the added and near atoms have a hole. Most near ones were picked for a bond to an added atom or for the largest change of their potential in our DFT code, so they aren't typical. Each charge has the spin that a search for lower electronic states found in our DFT code, and keeps it with the hole. Of the charges that stayed at the defect, those given are up to three that HSE06 has lowest as the Fermi level crosses the gap of 4H-SiC, with the one at its top, and the neutral one of a bare O vacancy. None under −4 was tried, and those over +4 only for some impurities and added protons. The defect's own images are removed by that model too, with static permittivities, and its cell is lined up with the clean stack at the far atoms. The PAW files are C, H, N, O and Si_GW. VASP's warning from BRMIX comes once, as a charged cell's run starts from neutral atoms' densities, and is harmless there. Where mixing didn't settle, a run went on by direct minimisation, and any error from FEXCP is that first try's.", "known_errors": "Against measurements, this study's HSE06 values (r²SCAN's at metals) were off on average by 0.32 eV (28.4%) in 55 shifts of atoms at interfaces or defects (with the right sign in 50 of the 51 of 0.3 eV or more), 0.33 eV (12.1%) in 16 shifts between layers (with the right sign in 16 of the 16 of 0.3 eV or more) and 0.42 eV (42% of a typical shift of 1 eV) in 38 lines counted from another element's or from a metal's Fermi level. Our marks are 25% with nine right signs in ten for each of the first two groups, and 0.5 eV for the third. By those, the first misses. Without GeO₂'s values, whose miss led us to change Ge's PAW file, the first group was 0.29 eV (26.6%) off, and the first misses. 49 more measured values have no calculated one. A measured peak's assignment to a bonding is itself often inferred, and some were measured on another shell, as Ga's and Ge's 3d. As a test of the frozen core, HSE06's shifts between gas molecules were set against all-electron ΔSCF in PySCF: C 1s was, on average over 6 shifts, 0.09 eV (2%) off, mostly too large. In r²SCAN, a cell of twice the area moved six shifts in three clean stacks by up to 0.04 eV (4% of a shift of 1 eV), and a 4 × 4 mesh of k-points by up to 0.01. A shift between two layers includes this model's interface dipole. Its error can only be judged from the band offsets, which have the functional's own error too. Over this study's defects the size checks average 0.02, 0.03 and 0.07 eV at charges 0, ±1 and ±2 (about 9, 3 and 6% of the initial-state changes), though far-reaching forms have none. At ±3 and ±4, where few have one, the correction for the defect's images averages 0.4 eV (25%). No higher charge has one, so those are the least sure. ", "notes": ["With the defect in charge +1, C181 lies 1.5 Å from its own site in the clean stack; 5 bonds beyond the defect's own atoms have formed or broken, so the changes include a rearrangement of the stack.", "With the defect in charge 0, C181 lies 1.5 Å from its own site in the clean stack; 5 bonds beyond the defect's own atoms have formed or broken, so the changes include a rearrangement of the stack.", "With the defect in charge −1, C181 lies 1.5 Å from its own site in the clean stack; 5 bonds beyond the defect's own atoms have formed or broken, so the changes include a rearrangement of the stack.", "An unpaired electron splits the lines of the atoms that it lies on, and the values are of the mean."], "conventions": "A shift is positive where the binding energy is higher, and counts from a layer's mean line in the clean stack: C 1s from that of the 4H-SiC. A mean line is that of the layer's regular inner atoms, with their mean initial state and the mean screening of up to three of them. A shift's initial-state part is that of the core's Kohn–Sham level in the ground state, and its final-state part is the rest, which comes from how the hole is screened. Each binding energy is calculated as a difference from the same line in a gas, and put on an absolute scale by the measured C 1s at 290.91 eV in CH₄ (as given in Huang, J. Chem. Theory Comput., 20, 7990, 2024). A shift uses no measured value. The valence edge of 4H-SiC is its bulk's, at the layer's middle in the clean stack, in each functional's own bands, and a crystal's includes spin–orbit coupling. Its distance from this cell's last filled level is our DFT code's, with r²SCAN's for PBEsol. A measurement from the Fermi level is higher by that level's height over the edge. An IAO charge is an atom's charge in our DFT code's intrinsic atomic orbitals, in HSE06, without the hole. Atoms keep their numbers in the clean stack. A depth counts from the plane that divides two layers, which an interface's own atoms can lie on either side of. Interface 1 is the Si face, (0001), of 4H-SiC under nitrided SiO₂. Interface 2 is the C face, (000-1), of 4H-SiC under nitrided SiO₂. Added atoms follow the last. A change is an atom's binding energy with the defect, less its own in the clean stack. Places in Å count from the defect's centre, with z across the layers. A size check is what a cell of twice the area, relaxed again, would add to a line's initial-state part, going by the potential at that atom in our DFT code's HSE06. The values don't include it.", "mean_lines_of_the_clean_stack": [{"line": "C 1s", "layer": "4H-SiC", "inner_atoms": 60, "of_which_a_hole_counts_in_the_mean": 1, "shift_eV": "the zero", "C 1s binding energy from the valence edge of 4H-SiC, eV": {"HSE06": 281.51, "r²SCAN": 281.8, "PBEsol": 282.26}, "standard_deviation_of_their_initial_state_shifts_in_PBEsol_eV": 0.09, "slope_of_the_layer's_initial_state_shifts_along_z_in_PBEsol_eV_per_nm": -0.12, "part of the line that is screening by the other layers, in the continuum model, eV": 0.04}], "the_same_atoms_in_the_clean_stack": [{"atom": "C181", "place": "0.5 Å into the amorphous SiO₂ from interface 1", "bonds_angstrom": {"H182": 1.088, "Si166": 1.983, "Si178": 2.012, "Si168": 2.013}, "iao_charge": -0.79, "C 1s shift, eV": {"HSE06": 0.48, "r²SCAN": 0.48, "PBEsol": 0.39}, "parts_of_PBEsol's_shift_eV": {"initial_state": 0.58, "final_state": -0.19}}, {"atom": "C152", "place": "1.8 Å into the 4H-SiC from interface 1", "bonds_angstrom": {"Si137": 1.723, "Si168": 1.838, "Si178": 1.842, "Si166": 1.845}, "iao_charge": -1.12, "C 1s shift, eV": {"HSE06": -1.33, "r²SCAN": -1.29, "PBEsol": -1.23}, "parts_of_PBEsol's_shift_eV": {"initial_state": -1.41, "final_state": 0.18}}], "with_the_defect": [{"charge": "+1", "net_spin_moment_mu_B": 0, "Fermi levels at which our DFT code's HSE06 has it lowest of the charges that stayed at the defect, in eV over the valence edge of 4H-SiC where that layer comes nearest, in a gap of 3.13 eV": [0.0, 1.56], "place": "1.5 Å into the amorphous SiO₂ from interface 1", "new_bonds_angstrom": {"Si178–O282": 1.66, "C181–Si211": 1.94, "C181–H284": 1.09}, "broken_bonds_angstrom": {"Si166–C181": 3.76, "Si178–C181": 3.23, "Si211–O282": 2.85}, "atoms_with_a_hole": [{"atom": "C181", "which": "bonded to the added H", "place": "1.3 Å into the amorphous SiO₂ from interface 1", "bonds_angstrom": {"H182": 1.09, "H284": 1.094, "Si211": 1.937, "Si168": 1.961}, "iao_charge": -0.9, "C 1s shift, eV": {"HSE06": 0.98, "r²SCAN": 1.02, "PBEsol": 0.85}, "parts_of_PBEsol's_shift_eV": {"initial_state": 0.23, "final_state": 0.62}, "change_eV": {"HSE06": 0.5, "r²SCAN": 0.54, "PBEsol": 0.46}, "parts_of_PBEsol's_change_eV": {"initial_state": -0.35, "final_state": 0.81}, "size_check_eV": 0.07}, {"atom": "C152", "which": "2.8 Å from the defect's centre", "place": "1.3 Å into the 4H-SiC from interface 1", "bonds_angstrom": {"Si166": 1.812, "Si168": 1.901, "Si178": 1.911, "Si137": 1.977}, "iao_charge": -1.04, "C 1s shift, eV": {"HSE06": 1.1, "r²SCAN": 1.06, "PBEsol": 0.98}, "parts_of_PBEsol's_shift_eV": {"initial_state": 1.01, "final_state": -0.03}, "change_eV": {"HSE06": 2.43, "r²SCAN": 2.36, "PBEsol": 2.22}, "parts_of_PBEsol's_change_eV": {"initial_state": 2.42, "final_state": -0.2}, "size_check_eV": 0.08}], "near_atoms_angstrom": {"H284": [0.0, 0.0, 0.0], "C181": [0.8, 0.72, -0.18], "H182": [1.61, 0.37, 0.46], "Si168": [1.34, 0.51, -2.05], "O282": [-1.95, 1.48, -0.59], "Si211": [0.4, 2.39, 0.72], "C152": [-0.34, -0.02, -2.76], "Si178": [-1.65, 1.26, -2.21], "Si166": [-0.72, -1.78, -2.53], "O234": [0.66, 2.12, 2.36], "O254": [3.13, 0.43, 1.72], "O278": [-0.89, 3.39, 1.02], "O237": [2.69, -2.42, -0.55], "O264": [1.71, -1.6, 2.83], "N189": [1.12, 3.48, -0.47], "O268": [-3.64, -1.21, -0.68], "C154": [2.67, -0.74, -2.75]}, "PBEsol's initial-state changes of the near atoms' lines, with no hole, eV": {"C181 1s": -0.35, "Si168 2p": 0.58, "O282 1s": 0.31, "Si211 2p": 0.29, "C152 1s": 2.42, "Si178 2p": 0.73, "Si166 2p": 1.34, "O234 1s": 0.2, "O254 1s": 0.28, "O278 1s": 0.24, "O237 1s": 0.39, "O264 1s": 0.33, "N189 1s": -0.22, "O268 1s": 0.43, "C154 1s": 0.47}}, {"charge": "0", "net_spin_moment_mu_B": 1, "hirshfeld_spins_in_dft's_HSE06": {"Si166": 0.58}, "Fermi levels at which our DFT code's HSE06 has it lowest of the charges that stayed at the defect, in eV over the valence edge of 4H-SiC where that layer comes nearest, in a gap of 3.13 eV": [1.57, 2.78], "place": "1.5 Å into the amorphous SiO₂ from interface 1", "new_bonds_angstrom": {"Si178–O282": 1.67, "C181–Si211": 1.93, "C181–H284": 1.09}, "broken_bonds_angstrom": {"Si166–C181": 3.57, "Si178–C181": 3.22, "Si211–O282": 2.83}, "atoms_with_a_hole": [{"atom": "C181", "which": "bonded to the added H", "place": "1.3 Å into the amorphous SiO₂ from interface 1", "bonds_angstrom": {"H182": 1.089, "H284": 1.094, "Si211": 1.929, "Si168": 1.965}, "iao_charge": -0.9, "C 1s shift, eV": {"HSE06": 0.46, "r²SCAN": 0.52, "PBEsol": 0.37}, "parts_of_PBEsol's_shift_eV": {"initial_state": -0.25, "final_state": 0.62}, "change_eV": {"HSE06": -0.01, "r²SCAN": 0.04, "PBEsol": -0.02}, "parts_of_PBEsol's_change_eV": {"initial_state": -0.83, "final_state": 0.81}, "size_check_eV": 0.05}, {"atom": "C152", "which": "2.8 Å from the defect's centre", "place": "1.3 Å into the 4H-SiC from interface 1", "bonds_angstrom": {"Si168": 1.883, "Si178": 1.89, "Si166": 1.892, "Si137": 1.908}, "iao_charge": -1.04, "C 1s shift, eV": {"HSE06": 0.16, "r²SCAN": 0.15, "PBEsol": 0.15}, "parts_of_PBEsol's_shift_eV": {"initial_state": 0.14, "final_state": 0.01}, "change_eV": {"HSE06": 1.48, "r²SCAN": 1.44, "PBEsol": 1.38}, "parts_of_PBEsol's_change_eV": {"initial_state": 1.55, "final_state": -0.17}, "size_check_eV": 0.05}], "near_atoms_angstrom": {"H284": [0.0, 0.0, 0.0], "C181": [0.8, 0.73, -0.16], "H182": [1.6, 0.36, 0.48], "Si168": [1.32, 0.51, -2.05], "O282": [-1.94, 1.49, -0.58], "Si211": [0.4, 2.39, 0.72], "C152": [-0.34, -0.01, -2.77], "Si166": [-0.74, -1.77, -2.2], "Si178": [-1.63, 1.25, -2.2], "O234": [0.66, 2.12, 2.38], "O254": [3.13, 0.44, 1.74], "O237": [2.68, -2.42, -0.54], "O278": [-0.87, 3.41, 1.04], "O264": [1.71, -1.59, 2.85], "N189": [1.12, 3.49, -0.46], "C154": [2.67, -0.73, -2.74], "O268": [-3.67, -1.2, -0.66]}, "PBEsol's initial-state changes of the near atoms' lines, with no hole, eV": {"C181 1s": -0.83, "Si168 2p": 0.07, "O282 1s": -0.07, "Si211 2p": -0.05, "C152 1s": 1.55, "Si166 2p": -0.13, "Si178 2p": 0.25, "O234 1s": -0.11, "O254 1s": 0.0, "O237 1s": 0.02, "O278 1s": -0.07, "O264 1s": 0.08, "N189 1s": -0.53, "C154 1s": 0.07, "O268 1s": 0.01}}, {"charge": "−1", "net_spin_moment_mu_B": 0, "Fermi levels at which our DFT code's HSE06 has it lowest of the charges that stayed at the defect, in eV over the valence edge of 4H-SiC where that layer comes nearest, in a gap of 3.13 eV": [2.79, 3.13], "place": "1.5 Å into the amorphous SiO₂ from interface 1", "new_bonds_angstrom": {"Si178–O282": 1.68, "C181–Si211": 1.91, "C181–H284": 1.1}, "broken_bonds_angstrom": {"Si166–C181": 3.43, "Si178–C181": 3.2, "Si211–O282": 2.81}, "atoms_with_a_hole": [{"atom": "C181", "which": "bonded to the added H", "place": "1.3 Å into the amorphous SiO₂ from interface 1", "bonds_angstrom": {"H182": 1.087, "H284": 1.097, "Si211": 1.914, "Si168": 1.968}, "iao_charge": -0.91, "C 1s shift, eV": {"HSE06": -0.22, "r²SCAN": -0.17, "PBEsol": -0.24}, "parts_of_PBEsol's_shift_eV": {"initial_state": -0.84, "final_state": 0.6}, "change_eV": {"HSE06": -0.7, "r²SCAN": -0.64, "PBEsol": -0.63}, "parts_of_PBEsol's_change_eV": {"initial_state": -1.42, "final_state": 0.79}, "size_check_eV": 0.06}, {"atom": "C152", "which": "2.8 Å from the defect's centre", "place": "1.3 Å into the 4H-SiC from interface 1", "bonds_angstrom": {"Si168": 1.865, "Si137": 1.868, "Si178": 1.868, "Si166": 1.998}, "iao_charge": -1.03, "C 1s shift, eV": {"HSE06": -0.83, "r²SCAN": -0.8, "PBEsol": -0.74}, "parts_of_PBEsol's_shift_eV": {"initial_state": -0.71, "final_state": -0.03}, "change_eV": {"HSE06": 0.5, "r²SCAN": 0.49, "PBEsol": 0.49}, "parts_of_PBEsol's_change_eV": {"initial_state": 0.69, "final_state": -0.2}, "size_check_eV": 0.05}], "near_atoms_angstrom": {"H284": [0.0, 0.0, 0.0], "C181": [0.8, 0.74, -0.14], "H182": [1.59, 0.35, 0.5], "Si168": [1.3, 0.51, -2.03], "O282": [-1.93, 1.51, -0.55], "Si211": [0.41, 2.4, 0.73], "Si166": [-0.74, -1.77, -1.9], "C152": [-0.34, 0.0, -2.75], "Si178": [-1.61, 1.24, -2.18], "O234": [0.67, 2.12, 2.4], "O254": [3.14, 0.45, 1.77], "O237": [2.68, -2.42, -0.52], "O278": [-0.86, 3.42, 1.08], "N189": [1.12, 3.49, -0.43], "O264": [1.71, -1.58, 2.89], "C154": [2.67, -0.73, -2.71], "O268": [-3.7, -1.18, -0.63]}, "PBEsol's initial-state changes of the near atoms' lines, with no hole, eV": {"C181 1s": -1.42, "Si168 2p": -0.47, "O282 1s": -0.5, "Si211 2p": -0.45, "Si166 2p": -1.81, "C152 1s": 0.69, "Si178 2p": -0.27, "O234 1s": -0.47, "O254 1s": -0.32, "O237 1s": -0.41, "O278 1s": -0.42, "N189 1s": -0.89, "O264 1s": -0.2, "C154 1s": -0.37, "O268 1s": -0.45}}], "agreement_of_the_functionals_on_the_changes": {"margin": 0.1, "all methods": {"on_each_atom's_sign": {"agree": 5, "disagree": 0, "too_close_to_tell": 1}, "on_each_pair's_order": {"agree": 14, "disagree": 0, "too_close_to_tell": 1}}, "r²SCAN against HSE06": {"on_each_atom's_sign": {"agree": 5, "disagree": 0, "too_close_to_tell": 1}, "on_each_pair's_order": {"agree": 14, "disagree": 0, "too_close_to_tell": 1}, "mean_difference": 0.005, "mean_absolute_difference_as_percent_of_the_mean_size": 4.8, "mean_absolute_difference_in_changes_between_atoms_as_percent_of_their_mean_size": 4.8}, "PBEsol against HSE06": {"on_each_atom's_sign": {"agree": 5, "disagree": 0, "too_close_to_tell": 1}, "on_each_pair's_order": {"agree": 14, "disagree": 0, "too_close_to_tell": 1}, "mean_difference": -0.05, "mean_absolute_difference_as_percent_of_the_mean_size": 7.8, "mean_absolute_difference_in_changes_between_atoms_as_percent_of_their_mean_size": 8.4}}, "median minutes for one hole on 32 CPUs, with each functional starting from the last one's orbitals": {"PBEsol": 3.6, "r²SCAN": 4.7, "HSE06": 22.1}, "run_times": ["single points of the ground state in VASP, in PBEsol, then r²SCAN, then HSE06, 4 runs (283 to 284 atoms): 1,680 to 2,647 s each on 32 vCPUs (AMD EPYC, Intel Xeon).", "single points with a core hole in VASP, in PBEsol, then r²SCAN, then HSE06, 9 runs (283 to 284 atoms): 1,428 to 2,560 s each on 32 vCPUs (AMD EPYC, Intel Xeon)."]}